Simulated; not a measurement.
{"formula": "CsErZnTe3", "space_group": "Cmcm", "property": "the band gap in LAK, TASK, mTASK or HLE17, semilocal stand-ins for a hybrid", "method": {"name": "a meta-GGA made for gaps, starting from the crystal as relaxed in r²SCAN+rVV10", "program": "VASP 6.6.1", "settings": {"functional": "HLE17"}, "run_in": "HLE17", "in_general": "Each meta-GGA is self-consistent on the ground state's structure and magnetic order, without spin–orbit coupling. In our tests against measured gaps, mean errors for s–p semiconductors and wide-gap insulators were: TASK +0.1 and −0.5 eV, mTASK +0.4 and +0.5, LAK −0.2 and −2.4, HLE17 −0.3 and −1.7, and r²SCAN −0.6 and −2.5. All were low for oxides with empty d shells, and TASK averaged −0.7 in oxides and fluorides. VASP gives the levels, and our own scripts find the band edges. Any check in GPAW calls Libxc through a wrapper of our own for LAK and HLE17, and makes some of its PAW files afresh.", "caveats": ["HLE17's authors scaled its exchange and correlation empirically, partly to match semiconductors' measured band gaps, and this crystal may have been among those used.", "Our PAW files hold the 4f electrons of Er in the core, as those of a trivalent ion, so its 4f moments and levels are left out unless a method treats that shell by name."]}, "values": {"band_gap_in_HLE17_in_eV": 1.92, "excess_of_the_least_direct_gap_over_the_band_gap_in_HLE17_in_eV": 0}, "structure": {"cell": {"a": 4.353, "b": 16.746, "c": 11.537}, "sites": [["Cs", "4c", 0, 0.2552, 0.25], ["Er", "4a", 0, 0, 0], ["Zn", "4c", 0, 0.5402, 0.25], ["Te", "4c", 0, 0.942, 0.25], ["Te", "8f", 0, 0.3779, 0.5555]], "relaxed_in": "r²SCAN+rVV10", "starting_structure": "a measured one from the Crystallography Open Database"}, "notes_on_the_results": {"notes": ["Band gap in HLE17, by VASP, on the structure that r²SCAN+rVV10 gave: 1.92 eV, direct, at Γ.", "Band gap in r²SCAN+rVV10 itself, by our DFT code in the ground state: 1.71 eV, direct, at Γ."]}, "run_times": {"this_calculation": ["VASP, HLE17 ground state and band-edge search (12 atoms, 24 k-points): 8.8 min on 16 vCPUs (AMD EPYC)."]}}